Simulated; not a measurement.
{"formula": "ScTaNi2Sn2", "space_group": "Pmn2_1", "property": "band gap", "method": {"name": "HSE06, without phonons or spin–orbit coupling, but for the values that name the coupling", "program": "dft", "known_error": "In our tests on eight compounds of Cr, Fe, Co or Ni without moments, HSE06's gap was always wider than the measured one, by 0.5 to 2.3 eV, about as much as it lay above plain r²SCAN's."}, "notes": ["The change that spin–orbit coupling makes to the gap is from HSE06 made self-consistent with it.", "Coordinates of k are in the reciprocal axes of the conventional cell."], "structure": {"cell": {"a": 4.245, "b": 8.533, "c": 6.024}, "sites": [["Sc", "2a", 0, 0.1217, 0], ["Ta", "2a", 0, 0.6261, 0.0132], ["Ni", "2a", 0, 0.3856, 0.2691], ["Ni", "2a", 0, 0.8623, 0.245], ["Sn", "2a", 0, 0.1255, 0.4977], ["Sn", "2a", 0, 0.6264, 0.5161]], "relaxed_in": "r²SCAN", "starting_structure": "a calculated one from the Open Quantum Materials Database"}, "values": {"band_gap_eV": 0.49, "gap_type": "indirect", "valence_top_at": "Γ", "conduction_bottom_at": "zone-boundary point k = (0.5, 0, 0)", "least_direct_gap_eV": 0.55, "least_direct_gap_at": "Γ", "band_gap_with_spin_orbit_eV": 0.44, "least_direct_gap_with_spin_orbit_eV": 0.53}, "ground_state": {"method": "r²SCAN", "program": "dft", "energy_above_hull_meV_per_atom": 0, "band_gap_eV": 0.41, "band_gap_with_spin_orbit_eV": 0.4, "magnetic_order": "none"}, "run_times": {"this_property": ["HSE06 single point with band energies, 2 runs (12 atoms): 10 s (16 k-points, bands at 1 k-point) and 78 s (108 k-points, bands at 4 k-points) on 16 vCPUs.", "HSE06+SOC single point with band energies (12 atoms, 16 k-points, bands at 1 k-point): 2.6 min on 16 vCPUs (AMD EPYC).", "Together these used 65 vCPU-minutes."]}}